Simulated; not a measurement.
{"formula": "C15H6BrF4N", "space_group": "P-1", "property": "effective masses", "method": {"name": "r²SCAN+rVV10 without spin–orbit coupling or phonons, as the bare bands' conductivity masses, averaged over each edge's carriers at 300 K", "program": "The DFT code and BoltzTraP2 26.3.1"}, "notes": ["A carrier's mass is the harmonic mean over directions.", "The distance to the next band is the least at one k-point, among the states within 0.1 eV of the edge.", "Coordinates of k are in the reciprocal axes of the conventional cell.", "The remaining notes are on the crystal's structure and ground state.", "In a crystal of molecules, the gap in r²SCAN+rVV10 was typically 35 to 45% narrower than by G₀W₀ in our tests."], "caution": "Some of these results are doubtful; see the notes after them.", "structure": {"cell": {"a": 7.783, "b": 8.098, "c": 10.064, "alpha": 89.84, "beta": 95.41, "gamma": 107.82}, "sites": [["C", "2i", -0.0013, 0.4351, 0.1871], ["C", "2i", -0.0009, 0.2248, 0.0154], ["C", "2i", 0.0377, 0.3754, 0.6306], ["C", "2i", 0.0412, 0.1875, 0.4396], ["C", "2i", 0.0934, 0.7023, 0.9033], ["C", "2i", 0.1074, 0.4966, 0.7293], ["C", "2i", 0.1248, 0.1065, 0.3569], ["C", "2i", 0.1363, 0.3009, 0.5456], ["C", "2i", 0.1888, 0.4996, 0.1919], ["C", "2i", 0.1886, 0.288, 0.0238], ["C", "2i", 0.2827, 0.4268, 0.1124], ["C", "2i", 0.2893, 0.2133, 0.9452], ["C", "2i", 0.3107, 0.1353, 0.3747], ["C", "2i", 0.3234, 0.3264, 0.5612], ["C", "2i", 0.4084, 0.2472, 0.4786], ["H", "2i", 0.0741, 0.8802, 0.0542], ["H", "2i", 0.1084, 0.6753, 0.3908], ["H", "2i", 0.2401, 0.7535, 0.9089], ["H", "2i", 0.2528, 0.5537, 0.7491], ["H", "2i", 0.2646, 0.608, 0.2579], ["H", "2i", 0.4291, 0.4769, 0.1175], ["N", "2i", 0.3766, 0.155, 0.884], ["Br", "2i", 0.4266, 0.0261, 0.2649], ["F", "2i", 0.0229, -0.0025, 0.2607], ["F", "2i", 0.1384, 0.847, 0.5833], ["F", "2i", 0.412, 0.7182, 0.5004], ["F", "2i", 0.4287, 0.4309, 0.6593]], "relaxed_in": "r²SCAN+rVV10", "starting_structure": "a measured one from the Crystallography Open Database"}, "values": {"electron_mass_mₑ": 2.5, "electron_masses_by_direction_mₑ": {"at 12° from c": 0.98, "at 15° from b": 7.4, "at 9° from the normal to the bc plane": 36}, "electron_density_of_states_mass_mₑ": 5.6, "effective_density_of_conduction_states_at_300_K_per_cm3": 3.3e+20, "conduction_bottom_at": "Γ", "distance_to_the_next_conduction_band_eV": 0.18, "hole_mass_mₑ": 3.2, "hole_masses_by_direction_mₑ": {"at 18° from c": 1.3, "at 22° from b": 7.1, "at 14° from the normal to the bc plane": 42}, "hole_density_of_states_mass_mₑ": 6.0, "effective_density_of_valence_states_at_300_K_per_cm3": 3.7e+20, "valence_top_at": "zone-boundary point k = (0.5, 0, 0)", "distance_to_the_next_valence_band_eV": 0.15}, "ground_state": {"method": "r²SCAN+rVV10", "program": "dft", "energy_above_hull_meV_per_atom": 368, "magnetic_order": "none"}, "notes_on_the_results": {"notes": ["The conduction band comes within 0.02 eV of its bottom at the zone-boundary point k = (0.5, 0, 0) too.", "HSE06 puts the valence top at Γ, so the holes' masses may differ from these."], "on_the_method": {"known_error": "We have no test on crystals of molecules or on bands as narrow as its holes', whose masses depend strongly on the functional, and whose real carriers often hop as small polarons."}}, "run_times": {"this_property": ["r²SCAN+rVV10 single point with band energies, 6 runs (54 atoms, 18 k-points): from 5 s (bands at 1 k-point) to 1.9 min (bands at 320 k-points) on 16 vCPUs, summing to 5.7 min.", "BoltzTraP2, band interpolation and Boltzmann transport (54 atoms, 4 bands, 579 irreducible k-points): 6 s on 4 vCPUs (AMD EPYC).", "Together these used 92 vCPU-minutes."]}}